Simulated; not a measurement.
{"formula": "K4Ti3S14", "space_group": "C2/c", "property": "orbital make-up of the electronic states", "method": {"name": "r²SCAN, with Löwdin's projections of the states", "program": "our DFT code", "known_error": "In our tests on 61 crystals, our DFT code and VASP agreed within 0.05 eV on a centre and 1 point on a share nine times in ten, but another choice of orbitals often changes a share by 10 to 60% of itself, and typically moves a centre by 0.1 eV, or by 0.3 for an early metal's d and 0.7 for a metal's p."}, "notes": ["Our DFT code projects the states on free atoms' orbitals, made orthogonal by Löwdin's method, and our own script averages over energy, so counts and shares are approximate.", "A shell's centre is the mean energy of the middle 80% of its filled states, over all its element's atoms, and its marks are the means around their 10% and 90% points. Its count includes its share of the bonds, so a formally empty shell has one too.", "Energies are from the valence-band top, and states are counted down to −17 eV. A shell may have gaps between its marks, so its centre is a mean and needn't be a level. Weight in a distant band can pull a mark far out, and the centre too.", "The shares of the highest filled and the lowest empty state are means over any states that are degenerate with them. Those within 0.3 eV can differ, since a flatter band nearby can outweigh that state.", "The rest of the states lies in shells that aren't named, such as most elements' outer s, or in no orbital, as between the atoms. Most metals' empty p shells aren't projected on, so their neighbours' counts and shares take in part of that weight.", "The remaining notes are on the crystal's structure and ground state.", "The gap in r²SCAN is typically 20 to 30% too narrow, by our tests."], "values": {"filled_shells": {"K 3p": {"electrons_per_atom": 6.0, "centre_eV": -13.42, "lower_mark_eV": -13.5, "upper_mark_eV": -13.4}, "Ti 3d": {"electrons_per_atom": 2.7, "centre_eV": -2.37, "lower_mark_eV": null, "upper_mark_eV": -0.6}, "S 3p": {"electrons_per_atom": 4.5, "centre_eV": -2.81, "lower_mark_eV": -6.1, "upper_mark_eV": -0.5}}, "shares_within_0.3_eV_of_the_valence_band_top_percent": {"S 3p": 91, "Ti 3d": 6, "the rest": 3}, "shares_within_0.3_eV_of_the_conduction_band_bottom_percent": {"Ti 3d": 80, "S 3p": 15, "the rest": 5}, "shares_of_the_highest_filled_state_percent": {"S 3p": 96, "Ti 3d": 1, "the rest": 3}, "shares_of_the_lowest_empty_state_percent": {"Ti 3d": 83, "S 3p": 11, "the rest": 5}}, "structure": {"cell": {"a": 21.122, "b": 8, "c": 13.053, "beta": 112.45}, "sites": [["K", "8f", 0.0718, 0.2404, 0.1476], ["K", "8f", 0.2007, 0.3212, 0.6103], ["Ti", "4e", 0, 0.7363, 0.25], ["Ti", "8f", 0.1676, 0.2539, 0.9153], ["S", "8f", 0.0385, 0.3479, 0.6016], ["S", "8f", 0.0696, 0.0852, 0.9196], ["S", "8f", 0.0863, 0.4883, 0.8689], ["S", "8f", 0.0954, 0.1616, 0.706], ["S", "8f", 0.1474, 0.0503, 0.399], ["S", "8f", 0.1733, 0.481, 0.3343], ["S", "8f", 0.2208, 0.2903, 0.1031]], "relaxed_in": "r²SCAN", "starting_structure": "a calculated one from the Materials Project"}, "ground_state": {"method": "r²SCAN", "program": "our DFT code", "energy_above_hull_meV_per_atom": 0, "magnetic_order": "none"}, "notes_on_the_results": {"notes": ["Part of Ti 3d lies far down, among the s bands, which pull its lower mark down to −7.8 eV, so that isn't given as a value.", "The highest energy at which K 3p holds most of the states is −13.35 eV, and the next band begins 1.35 eV above that."]}, "run_times": {"this_property": ["Our DFT code, r²SCAN single point with density of states (42 atoms, 48 k-points, 320-point k-mesh for the density of states): 4.0 min on 16 vCPUs (AMD EPYC)."]}}